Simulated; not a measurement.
{"formula": "Na4SrSi3O9", "space_group": "R32", "property": "orbital make-up of the electronic states", "method": {"name": "r²SCAN, with Löwdin's projections of the states", "program": "our DFT code", "known_error": "In our tests on 61 crystals, our DFT code and VASP agreed within 0.05 eV on a centre and 1 point on a share nine times in ten, but another choice of orbitals often changes a share by 10 to 60% of itself, and typically moves a centre by 0.1 eV, or by 0.3 for an early metal's d and 0.7 for a metal's p."}, "notes": ["Our DFT code projects the states on free atoms' orbitals, made orthogonal by Löwdin's method, and our own script averages over energy, so counts and shares are approximate.", "A shell's centre is the mean energy of the middle 80% of its filled states, over all its element's atoms, and its marks are the means around their 10% and 90% points. Its count includes its share of the bonds, so a formally empty shell has one too.", "What a shell has below the lowest energy that is counted, as in the 2s bands of N, O and F, is left out, so its count can be short.", "Energies are from the valence-band top, and states are counted down to −12 eV. A shell may have gaps between its marks, so its centre is a mean and needn't be a level. Weight in a distant band can pull a mark far out, and the centre too.", "The shares of the highest filled and the lowest empty state are means over any states that are degenerate with them. Those within 0.3 eV can differ, since a flatter band nearby can outweigh that state.", "The empty d shell of Sr is projected on for the shares, and not for the counts.", "The d shell of Sr is wide enough to take in part of the neighbours' states, so its weight in the filled states can be too high.", "The remaining notes are on the crystal's structure and ground state.", "The gap in r²SCAN is typically 20 to 30% too narrow, by our tests."], "caution": "Some of these results are doubtful; see the notes after them.", "values": {"filled_shells": {"Si 3p": {"electrons_per_atom": 1.0, "centre_eV": -3.85, "lower_mark_eV": -7.3, "upper_mark_eV": -1.2}, "O 2p": {"electrons_per_atom": 5.2, "centre_eV": -1.98, "lower_mark_eV": -5.4, "upper_mark_eV": -0.2}}, "shares_within_0.3_eV_of_the_valence_band_top_percent": {"O 2p": 97, "Sr 4d": 1, "the rest": 2}, "shares_within_0.3_eV_of_the_conduction_band_bottom_percent": {"O 2p": 3, "the rest": 96}, "shares_of_the_highest_filled_state_percent": {"O 2p": 98, "the rest": 2}, "shares_of_the_lowest_empty_state_percent": {"O 2p": 1, "the rest": 99}}, "structure": {"cell": {"a": 10.779, "c": 6.557}, "sites": [["Na", "3a", 0, 0, 0], ["Na", "9e", 0.4802, 0, 0.5], ["Sr", "3b", 0, 0, 0.5], ["Si", "9d", 0.5339, 0, 0], ["O", "9e", 0.7404, 0, 0.5], ["O", "18f", 0.0634, 0.2022, 0.2309]], "relaxed_in": "r²SCAN", "starting_structure": "a calculated one from the Materials Project"}, "ground_state": {"method": "r²SCAN", "program": "our DFT code", "energy_above_hull_meV_per_atom": 36, "magnetic_order": "none"}, "notes_on_the_results": {"notes": ["The rest of the states lies in shells that aren't named, such as most elements' outer s, or in no orbital, as between the atoms. At the conduction-band bottom it is so large that the named shells are a poor description. Most metals' empty p shells aren't projected on, so their neighbours' counts and shares take in part of that weight."]}, "run_times": {"this_property": ["Our DFT code, r²SCAN single point with density of states, 2 runs (17 atoms, 5×5×5 k-mesh, 11×11×11 k-mesh for the density of states): 19 to 30 s each on 16 vCPUs (AMD EPYC).", "Of these, the runs added for the analysis of the shells (methods run: r²SCAN) used 5.1 vCPU-minutes.", "Of these, the runs added for the analysis of the band edges (methods run: r²SCAN) used 8.0 vCPU-minutes.", "A calculation may also rest on runs that weren't added for it."]}}